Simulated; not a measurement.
{"formula": "SrCa2WO6", "space_group": "R3", "property": "lattice thermal conductivity", "of": {"temperature_K": 300}, "method": {"name": "the phonons' Boltzmann equation with three-phonon, four-phonon and isotope scattering, and wave-like tunnelling between branches, on forces from r²SCAN", "program": "The DFT code, phono3py 4.13 and FourPhonon 1.3, with our own scripts for the force constants", "known_error": "In our test of r²SCAN near 300 K on 44 crystals that are bonded in three dimensions, it lay typically 13% above single crystals' measured values and 50% above polycrystals', and one in ten was off by a factor of 2."}, "notes": ["Sr and Ca are ordered here on sites with like surroundings, over which a real sample may mix them at random. The conductivity is the ordered model's. Scattering by disorder is left out, so the disordered alloy's may be several times lower, above all where it mixes unlike masses.", "The conductivity is a mean over directions, for the perfect lattice as it is at 0 K, whether or not that survives to this temperature.", "The force constants were fitted to the forces in 142 randomly displaced supercells, with Born charges found by perturbation theory with r²SCAN.", "The strongest bonds set the cubic forces' share, which says little of a loosely held atom.", "The carriers' medians are weighted by the heat that each mode carries, and that of the free path needn't be the product of the other two. These medians follow whichever modes still carry the heat, so more scattering can raise them.", "Branches are counted from the lowest at each wavevector.", "The phonons' mesh has 1,089 wavevectors, and a listed mode's share of the heat is that of all its equivalent wavevectors together. The modes nearest Γ also stand for the longer waves that the mesh misses, so their shares, and those of the lowest frequencies, depend on the mesh.", "Tunnelling between branches is in the conductivity, and is left out of the shares of the heat and of the medians.", "An element's sites are numbered in the order in which the structure lists them.", "Wavevectors q are in the reciprocal axes of the conventional cell.", "The values leave out spin–orbit coupling.", "The remaining notes are on the crystal's structure and ground state.", "In a wide-gap oxide of Ti, V, Nb, Ta, Mo or W, the gap in r²SCAN is typically 0 to 15% below the measured edge of absorption, by our tests.", "With spin–orbit coupling a gap in r²SCAN is usually too narrow, so it needn't be nearer the real one than the gap without."], "structure": {"cell": {"a": 5.742, "c": 14.937}, "sites": [["Sr", "3a", 0, 0, 0], ["Ca", "3a", 0, 0, 0.2203], ["Ca", "3a", 0, 0, 0.7256], ["W", "3a", 0, 0, 0.5159], ["O", "9b", 0.0668, 0.3649, 0.1183], ["O", "9b", 0.0734, 0.6706, 0.2679]], "relaxed_in": "r²SCAN", "starting_structure": "a calculated one from the Alexandria database"}, "values": {"conductivity_W_per_m_K": 3.6, "conductivity_by_axis_W_per_m_K": {"a": 3.8, "b": 3.8, "c": 3.3}, "isotopically_pure_conductivity_W_per_m_K": 3.6, "conductivity_in_100_nm_grains_W_per_m_K": 2.5, "conductivity_by_axis_within_one_100_nm_grain_W_per_m_K": {"a": 2.6, "b": 2.6, "c": 2.3}, "frequency_below_which_heat_is_carried_in_100_nm_grains_cm-1": {"50%": 63, "90%": 158}, "percent_of_heat_by_the_lowest_three_branches_in_100_nm_grains": 77, "lattice_thermal_diffusivity_mm2_per_s": 1.6, "isochoric_heat_capacity_MJ_per_m3_K": 2.31, "heat_carriers": {"median_free_path_nm": 38, "median_speed_km_per_s": 2.9, "median_lifetime_ps": 10, "percent_of_heat_capacity_that_carries_half_the_heat": 0.53}, "frequency_below_which_heat_is_carried_cm-1": {"50%": 53, "90%": 126}, "percent_of_heat_by_frequency_cm-1": {"0 to 20": 3, "20 to 40": 33, "40 to 60": 24, "60 to 80": 17, "80 to 100": 7, "100 to 120": 5, "120 to 140": 3, "140 to 160": 1, "160 to 180": 1, "180 to 200": 1, "over 200": 4}, "percent_of_heat_by_branch": {"1": 24, "2": 31, "3": 30, "4": 3, "5": 3, "6": 2, "7 to 30": 7}, "modes_that_carry_the_most_heat": [{"branch": 3, "at": "q = (1/11, 0, 0)", "equivalent_wavevectors": 6, "frequency_cm-1": 38, "speed_km_per_s": 6.0, "lifetime_ps": 28, "percent_of_heat": 7.7}, {"branch": 2, "at": "q = (1/11, 0, 0)", "equivalent_wavevectors": 6, "frequency_cm-1": 21, "speed_km_per_s": 3.5, "lifetime_ps": 51, "percent_of_heat": 4.7}, {"branch": 3, "at": "q = (1/11, 0, 1/3)", "equivalent_wavevectors": 6, "frequency_cm-1": 54, "speed_km_per_s": 5.4, "lifetime_ps": 15, "percent_of_heat": 3.4}, {"branch": 2, "at": "q = (0, 1/11, 1/3)", "equivalent_wavevectors": 6, "frequency_cm-1": 31, "speed_km_per_s": 3.3, "lifetime_ps": 36, "percent_of_heat": 3.2}, {"branch": 3, "at": "q = (0, 1/11, 1/3)", "equivalent_wavevectors": 6, "frequency_cm-1": 53, "speed_km_per_s": 5.3, "lifetime_ps": 13, "percent_of_heat": 3.0}, {"branch": 3, "at": "q = (0, 0, 1/3)", "equivalent_wavevectors": 2, "frequency_cm-1": 39, "speed_km_per_s": 5.0, "lifetime_ps": 31, "percent_of_heat": 2.9}, {"branch": 1, "at": "q = (0, 1/11, 1/3)", "equivalent_wavevectors": 6, "frequency_cm-1": 28, "speed_km_per_s": 3.0, "lifetime_ps": 38, "percent_of_heat": 2.8}, {"branch": 1, "at": "q = (1/11, 0, 0)", "equivalent_wavevectors": 6, "frequency_cm-1": 15, "speed_km_per_s": 2.5, "lifetime_ps": 58, "percent_of_heat": 2.7}], "heat_capacity_weighted_anharmonic_linewidth_percent_of_frequency": 3.0, "cubic_forces_at_classical_thermal_displacements_percent_of_harmonic": 16, "four_phonon_percent_of_heat_carrying_phonons_scattering": 5, "tunnelling_percent_of_conductivity": 8}, "ground_state": {"method": "r²SCAN", "program": "dft", "energy_above_hull_meV_per_atom": 81, "magnetic_order": "none"}, "notes_on_the_results": {"notes": ["The conductivity would be 4% higher without four-phonon scattering, and unchanged in the relaxation-time approximation.", "Our own correction for the longest sound waves, which phono3py's mesh samples poorly, gives 14% of the conductivity.", "The grains' walls are taken to scatter every phonon. The conductivity in grains includes 0.31 W/(m K) of tunnelling, which was calculated again with the walls' scattering added to the modes' widths. The values by axis within one grain include tunnelling.", "Tunnelling isn't calculated again for the mean values without four-phonon scattering and with one isotope of each element, but is held at 0.30 W/(m K).", "By the fitted force constants, the lowest optical mode at Γ is 125 cm⁻¹, moving the atoms mostly along c, with 53% of its kinetic energy on Sr, 18% on W, 15% on Ca (13% on Ca1) and 14% on O (11% on O2); and the lowest mode of the waves that double the cell, at q = (1/2, 0, 1/2), is 38 cm⁻¹, with 35% of its kinetic energy on O (23% on O2 and 12% on O1), 27% on Sr, 24% on W and 14% on Ca. Under 40 cm⁻¹ the fit can be off by tens of cm⁻¹, and can hide a weak instability. A mode can be low because its atoms are heavy, so these shares needn't show which atom is held most loosely.", "A separate calculation of its harmonic spectrum, by frozen waves, found no imaginary mode at its own wavevectors."]}, "run_times": {"this_property": ["Drawing of randomly displaced supercells: 2 s on 4 vCPUs (AMD EPYC).", "r²SCAN single point, 132 runs: from 8 s (30 atoms, 6 k-points) to 29 s (40 atoms, 12 k-points) on 4 vCPUs (AMD EPYC), summing to 37 min.", "r²SCAN single point, 14 runs (50 atoms): from 7 s (2×2×2 k-mesh) to 13 s (9 k-points) on 16 vCPUs (AMD EPYC), summing to 2.2 min.", "r²SCAN DFPT permittivity and Born charges with their ground state (10 atoms, 4×4×4 k-mesh, further k-points of its own for the field's response): 11 s on 16 vCPUs (AMD EPYC).", "phono3py and FourPhonon, phonon Boltzmann transport with three-phonon scattering and randomly sampled four-phonon processes, after a fit of force constants to given forces (10 atoms, 1,089 three-phonon q-points): 5.0 min on 16 vCPUs (AMD EPYC).", "Together these used 4.4 vCPU-hours."]}}